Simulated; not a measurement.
{"formula": "CuMnGaS4", "space_group": "P4_122", "property": "magnetic ground state among collinear orders", "method": {"name": "r²SCAN", "program": "dft", "known_error": "On insulators without a U in our tests, it told rightly whether a magnet has a net moment or is an antiferromagnet in 124 of 135, missed measured ordered moments by 0.4 μB on average, and gave an order to 9 of 22 that really have none. Its competing phases and elements may have used any of our builds. Put on one zero, their energies agreed within 0.13 meV per atom in nine of ten, but about one magnetic run in fifty ended in another state."}, "notes": ["The moments are spins alone, and a site's is that within a sphere whose radius is about 0.4 of its atom's shortest bond.", "A label such as S1 counts that element's sites, in the structure's order."], "caution": "Some of these results are doubtful; see the notes after them.", "structure": {"cell": {"a": 7.012, "c": 9.856}, "sites": [["Cu", "4c", 0.2487, 0.2487, 0.375], ["Mn", "4a", 0, 0.2438, 0], ["Ga", "4b", 0.5, 0.2525, 0], ["S", "8d", 0.0108, 0.2427, 0.7611], ["S", "8d", 0.2411, 0.4818, 0.9972]], "relaxed_in": "r²SCAN", "starting_structure": "a calculated one from the Open Quantum Materials Database"}, "values": {"magnetic_order": "antiferromagnetic", "kind_of_order_is_decided_in_this_method": true, "net_moment_μB_per_formula_unit": 0.0, "site_moments_μB": {"Mn": [3.06, -3.06], "S1": [0.08, -0.08]}, "list_of_orders": [{"order": "the ground state's order (spins opposed in none of the Mn–Mn pairs at 3.45 Å and all at 6.10 Å)", "energy_meV_per_magnetic_atom": -1.4}, {"order": "parallel spins", "energy_meV_per_magnetic_atom": 0}, {"order": "spins opposed in 1/4 of the Mn–Mn pairs at 3.45 Å and half at 6.10 Å", "energy_meV_per_magnetic_atom": 8.4}, {"order": "spins opposed in half of the Mn–Mn pairs at 3.45 Å and half at 6.10 Å", "energy_meV_per_magnetic_atom": 14.8}, {"order": "spins opposed in all of the Mn–Mn pairs at 3.45 Å and 2/3 at 6.10 Å", "energy_meV_per_magnetic_atom": 28}]}, "ground_state": {"method": "r²SCAN", "program": "dft", "energy_above_hull_meV_per_atom": 36}, "notes_on_the_results": {"notes": ["By their coarse meshes of k-points, the list's energies can be several meV off.", "Spins are parallel out to 6.00 Å, and opposed in all of the Mn–Mn pairs at 6.09 Å and in all at 7.01 Å. The spins form (110) layers 2.5 Å apart, two up and two down.", "This is the lowest state found from eight collinear starts. The list's distances and energies, per Mn, are from rougher runs with fewer k-points, on the structure relaxed from parallel spins. With the two compared states relaxed and with the full k-points, this state lies 1.6 meV per Mn below parallel spins. The list leaves out further states, from +15.7 up.", "Without a U, the gap in r²SCAN of a compound with moments on an open d shell can be several times too narrow."]}}